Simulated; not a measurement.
{"formula": "YSnSe", "space_group": "I4/mmm", "property": "Mössbauer parameters", "of": {"nucleus": "119Sn"}, "method": {"name": "r²SCAN+rVV10", "program": "dft", "known_error": "In our tests its isomer shifts missed 27 measured ones by 0.12 mm/s on average, and its splittings were typically a quarter off, and too large for tin(II)."}, "notes": ["The parameters are for atoms at rest. Velocities are for the γ ray of 23.87 keV. The splitting has the sign of eQVzz, for the excited level's tabulated quadrupole moment Q of −132 mb (Stone, IAEA, INDC(NDS)-0833, 2021).", "The isomer shift is against CaSnO₃ or SnO₂, from the density at the nucleus by a straight line that is fitted to the measured shifts of 27 sites. How well it ranks similar crystals hasn't been tested.", "Spin–orbit coupling is left out, which can move the gradients at and beside Sn. In our tests it moved some heavy elements' by next to nothing, and Bi's in Bi₂Se₃ by over half."], "structure": {"cell": {"a": 4.049, "c": 18.355}, "sites": [["Y", "4e", 0, 0, 0.1515], ["Sn", "4c", 0, 0.5, 0], ["Se", "4e", 0, 0, 0.3116]], "relaxed_in": "r²SCAN+rVV10", "starting_structure": "a calculated one from the Alexandria database"}, "values": {"sites": {"Sn": {"isomer_shift_mm_per_s": 2.06, "quadrupole_splitting_mm_per_s": 1.46, "Vzz_1e21_V_per_m2": -17.2, "asymmetry": 0.39, "Vzz_axis": "along c"}}}, "ground_state": {"method": "r²SCAN+rVV10", "program": "dft", "energy_above_hull_meV_per_atom": 40, "magnetic_order": "none"}, "notes_on_the_results": {"notes": ["By Löwdin's projections, Sn's valence shell holds 1.38 s and 2.81 p electrons, of which the p orbital along the axis of Vzz holds 1.16 electrons, and the two across it 0.83 each on average. These counts move charge from anions to cations, so they compare only between sites with like neighbours, and to about 0.03 electron. In our tests such counts followed large changes of a gradient, but not always those of about 10%. In a few test crystals an s electron was worth about +3.6 mm/s of shift, and a p electron −0.4."]}, "run_times": {"this_property": ["r²SCAN+rVV10 single point with electric field gradients, 2 runs (6 atoms): 12 s (2,700 k-points) and 12 s (1,600 k-points) on 16 vCPUs (Intel Xeon).", "r²SCAN+rVV10 single point (6 atoms, 576 k-points): 27 s on 4 vCPUs (Intel Xeon).", "Together these used 8.2 vCPU-minutes."]}}